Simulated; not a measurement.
{"formula": "Ba6P2NF3", "space_group": "C2/m", "property": "refractive index and optical absorption", "method": {"name": "r²SCAN+rVV10 by independent particles, moved to HSE06's gap, without excitons, local fields, phonons or spin–orbit coupling", "program": "dft", "known_error": "In our tests on 54 crystals with direct gaps over 1.2 eV, it missed the refractive index measured below the gap by 3% on average, while Abbe numbers were about a quarter too high, and absorption near the edge was often only half the measured."}, "notes": ["The onsets share the error of HSE06's gap. In our tests on 150 semiconductors to which it gave 1 to 4 eV, HSE06 missed the measured gap by 0.3 eV on average, and was up to about 1 eV too narrow in ionic ones.", "Coordinates of k are in the reciprocal axes of the conventional cell.", "The remaining notes are on the crystal's structure and ground state.", "The gap in r²SCAN+rVV10 is typically 20 to 30% too narrow, by our tests."], "caution": "Some of these results are doubtful; see the notes after them.", "structure": {"cell": {"a": 7.515, "b": 13.47, "c": 6.945, "beta": 108.73}, "sites": [["Ba", "4i", 0.2416, 0, 0.7617], ["Ba", "8j", 0.2191, 0.1458, 0.2475], ["P", "4g", 0, 0.3269, 0], ["N", "2a", 0, 0, 0], ["F", "2d", 0, 0.5, 0.5], ["F", "4h", 0, 0.1253, 0.5]], "relaxed_in": "r²SCAN+rVV10", "starting_structure": "a calculated one from the Alexandria database"}, "values": {"refractive_index_at_long_wavelengths": 2.35, "electronic_permittivity": 5.51, "refractive_index_at_589_nm": 2.79, "refractive_index_at_589_nm_by_polarisation": {"at 36° from a": 2.73, "along b": 2.77, "at 54° from c": 2.88}, "birefringence_at_long_wavelengths": 0.093, "birefringence_at_589_nm": 0.146, "abbe_number": null, "onset_of_direct_absorption_at_1_per_μm_eV": 1.92, "onset_above_band_gap_eV": 0.21, "onset_of_direct_absorption_at_10_per_μm_eV": 2.43, "direct_absorption_at_589_nm_per_μm": 4.4, "efficiency_of_an_ideal_solar_cell_0.5_μm_thick_by_direct_absorption_percent": 21.4}, "ground_state": {"method": "r²SCAN+rVV10", "program": "dft", "energy_above_hull_meV_per_atom": 88, "magnetic_order": "none"}, "notes_on_the_results": {"notes": ["Every transition is moved up by 0.50 eV, which makes the least direct gap 1.71 eV, as in HSE06. That is also its band gap.", "The transition across r²SCAN+rVV10's least direct gap, at the zone-boundary point k = (0, 1, 0), is forbidden or nearly so: its Kane energy 2|p|²/m is under 0.01 eV. The first transition at that point whose mean Kane energy is 1 eV or more lies 2.62 eV higher.", "Some polarisation reaches 1 per μm at 1.91 eV, and at 2.03 eV all of them do, a spread of 0.12 eV. The first polarisation lies along a and the last perpendicular to the ab plane, 87° apart.", "Up to 9 eV, the mean ε₂, smoothed by 0.1 eV, has peaks of 5.4 at 4.3 eV, 4.4 at 6.0 eV and 4.7 at 7.0 eV.", "Light of 589 nm lies above the direct gap, so the index there is the real part of a complex one, which we haven't tested and which can change fast with the wavelength. The mean index rises by 0.0362 from 656 to 486 nm, for an Abbe number of 49.6, which doesn't count, since the crystal absorbs at or near those wavelengths.", "Sunlight (AM1.5G) offers 22.1 mA/cm² above the band gap of 1.71 eV, of which a film 500 nm thick on a mirror, with no reflection at its front, absorbs 16.5. With only the radiative loss of a perfect absorber with that gap, a film's efficiency would be 21.4%."]}, "run_times": {"this_property": ["HSE06 single point with band energies (12 atoms, 40 k-points, bands at 3 k-points): 23 s on 16 vCPUs (AMD EPYC).", "r²SCAN+rVV10 single point with independent-particle optics (12 atoms, 60 k-points, 138 bands, k·p interpolation between the k-points): 62 s on 4 vCPUs (AMD EPYC).", "r²SCAN+rVV10 single point with independent-particle optics (12 atoms, 60 k-points, 1 k-point for the optics, 49 empty bands): 35 s on 4 vCPUs (AMD EPYC).", "Together these used 13 vCPU-minutes."]}}